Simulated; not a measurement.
{"formula": "Ni3Mn2Nb(PO4)6", "space_group": "P1", "property": "magnetic ground state among collinear orders", "method": {"name": "r²SCAN+U (U = 2.4 eV on Ni and 1.7 eV on Mn)", "program": "dft", "known_error": "On oxides and halides with a U in our tests, it told rightly whether a magnet has a net moment or is an antiferromagnet in 158 of 184, missed measured ordered moments by 0.3 μB on average, and gave an order to 10 of 11 that really have none. Its competing phases and elements may have used any of our builds. Put on one zero, their energies agreed within 0.13 meV per atom in nine of ten, but about one magnetic run in fifty ended in another state."}, "notes": ["The moments are spins alone, and a site's is that within a sphere whose radius is about 0.4 of its atom's shortest bond.", "A label such as Ni1 counts that element's sites, in the structure's order.", "In our tests on oxides, the gap in r²SCAN with a U missed measured ones by 0.5 eV on average, and was about as often too wide as too narrow.", "With a U, an order of the d orbitals can distort a crystal far more than it really does."], "caution": "Some of these results are doubtful; see the notes after them.", "structure": {"cell": {"a": 8.283, "b": 8.288, "c": 8.584, "alpha": 118.1, "beta": 92.6, "gamma": 117.57}, "sites": [["Ni", "1a", 0, 0, 0], ["Ni", "1a", 0.216, 0.5783, 0.799], ["Ni", "1a", 0.4952, 0.0025, 0.4986], ["Mn", "1a", 0.3587, 0.2946, 0.6588], ["Mn", "1a", 0.8505, 0.2733, 0.1352], ["Nb", "1a", 0.7144, 0.5877, 0.3034], ["P", "1a", 0.1184, 0.8194, 0.623], ["P", "1a", 0.2914, 0.5034, 0.1098], ["P", "1a", 0.4111, 0.0736, 0.1851], ["P", "1a", 0.5992, 0.7809, 0.6933], ["P", "1a", 0.8137, 0.4978, 0.8988], ["P", "1a", 0.9017, 0.1007, 0.4042], ["O", "1a", 0.0467, 0.9363, 0.7635], ["O", "1a", 0.091, 0.3172, 0.0804], ["O", "1a", 0.1009, 0.2423, 0.5558], ["O", "1a", 0.181, 0.6954, 0.6596], ["O", "1a", 0.2587, 0.1121, 0.1432], ["O", "1a", 0.2734, 0.9976, 0.596], ["O", "1a", 0.3029, 0.4587, 0.9181], ["O", "1a", 0.3215, 0.7155, 0.257], ["O", "1a", 0.3936, 0.8706, 0.0377], ["O", "1a", 0.4214, 0.121, 0.3842], ["O", "1a", 0.4459, 0.5831, 0.6948], ["O", "1a", 0.4592, 0.4885, 0.1828], ["O", "1a", 0.5244, 0.8832, 0.6337], ["O", "1a", 0.6095, 0.3299, 0.7415], ["O", "1a", 0.6218, 0.2674, 0.2185], ["O", "1a", 0.6815, 0.6758, 0.5407], ["O", "1a", 0.7488, 0.1298, 0.4714], ["O", "1a", 0.753, 0.9575, 0.8873], ["O", "1a", 0.7882, 0.4471, 0.0604], ["O", "1a", 0.8362, 0.8574, 0.3246], ["O", "1a", 0.8561, 0.7226, 0.9802], ["O", "1a", 0.9221, 0.1403, 0.2449], ["O", "1a", 0.9599, 0.6437, 0.4197], ["O", "1a", 0.9634, 0.457, 0.8363]], "relaxed_in": "r²SCAN+U (U = 2.4 eV on Ni and 1.7 eV on Mn)", "starting_structure": "a calculated one from the Materials Project"}, "values": {"magnetic_order": "ferromagnetic", "kind_of_order_is_decided_in_this_method": true, "net_moment_μB_per_formula_unit": 13.0, "magnetisation_T": 0.35, "site_moments_μB": {"Ni1": 1.62, "Ni2": 1.68, "Ni3": 1.47, "Mn1": 3.62, "Mn2": 3.61, "O7": 0.04, "O5": -0.11, "O18": 0.05, "O10": -0.11, "O14": -0.03, "O6": -0.04}}, "ground_state": {"method": "r²SCAN+U", "program": "dft", "energy_above_hull_meV_per_atom": 117}, "notes_on_the_results": {"notes": ["By their coarse meshes of k-points, the list's energies can be several meV off.", "The runs in the list of orders had another structure, spin state or filling of the orbitals than the ground state, so their energies don't measure the coupling of its spins.", "The crystal's relaxation began in space group R3 with 36 atoms in the primitive cell, and didn't keep that symmetry.", "This is the lowest state found from 56 collinear starts. The list's distances and energies, per Ni or Mn atom, are from rougher runs with fewer k-points, on one structure from earlier in the search, far from the final one. With the two compared states relaxed and with the full k-points, the best other state lies 2.8 meV per Ni or Mn atom higher. The list leaves out further states, from +13.9 up.", "Parallel spins gain 25 meV per Ni or Mn atom by a distortion that changes the crystal's symmetry, to which an opposed order led, and the comparison allows for that.", "The electrons with a U may settle in several states, and this is the lowest that a search found in this cell. The orbitals with a U have less symmetry than the starting structure, and the atoms were free to follow."]}}